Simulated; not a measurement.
{"film": "amorphous Ga–Zn oxide (Ga:Zn = 1:5)", "defect": "two H in an oxygen vacancy", "method": "Plane-wave PAW DFT in VASP 6.6.1, with the potentials In_d, Ga_d_GW, Zn, O and H, at 450 eV, in a periodic amorphous cell of about 72 metal atoms, made self-consistent at the one k-point (¼, ¼, ¼). Each run begins with a rough one in PBEsol, which in a charged cell gives a BRMIX warning, as it starts from neutral atoms. Every run is a single point at a structure that r²SCAN relaxed in our DFT code, in a cell that a learned potential had quenched. A defect's structure is a minimum from a search about one site. It needn't be the lowest there, nor its charge the stable one. The cell has one defect for about 100 O, and a uniform background cancels any charge. Its O are matched to the perfect film's by the least movement, which also names any vacant site, and a distance from the defect is from the nearest of that site and its H. r²SCAN and LAK are meta-GGAs, and HSE06 is a screened hybrid. A hyperfine coupling, as ESR or ENDOR sees it, is between the cell's one unpaired electron and a nucleus, with the atoms at rest, scalar relativity and no spin–orbit coupling. It has an isotropic (Fermi contact) part and a dipolar one, and its principal values include both. The core's polarisation is included for O, and left out for the metals. The nuclear g-factors are 5.586 for ¹H, −0.758 for ¹⁷O, 1.231 for ¹¹⁵In, 1.344 for ⁶⁹Ga and 0.350 for ⁶⁷Zn, from PySCF's table. An atom's spin is that within its own sphere, so the atoms' spins add up to less than one, and H's small sphere holds only about 37% of a neutral H atom's. The spread is the share of the atoms over which the spin lies, by the participation ratio of their spins' sizes. The pattern's standard deviation is that in field of all the ESR lines together, resolved splittings included, from the couplings of all the cell's In, Ga and H, taken as those isotopes, over all directions, at a g of 2 and in a much greater field. It isn't one line's width, and where one nucleus gives most of it, ESR may see separate lines. In, Ga and Zn count as bonded to O within 2.65, 2.35 and 2.5 Å, and to H within 2.45, 2.2 and 2.25, and H to O within 1.3.", "film's_making": "The film is modelled by 7 cubic, periodic and stoichiometric cells of 150 atoms, with no surface and no hydrogen of their own. A learned potential cooled each from a melt, at 30 K/ps from 1,900 to 700 K, at no pressure. Most compositions were cooled more slowly, but those like this one then tend to crystallise. 1 more of this film's cells was dropped for beginning to crystallise. r²SCAN relaxed the cells to zero pressure, though a cube keeps a shear stress of about 1 GPa, and aged them: it put a vacancy (neutral, and +2) or a proton at each O, or a hydride beside each metal atom, relaxed, undid that and relaxed again, and kept any form that was over 0.04 eV lower with no O–O or metal–metal bond. A wider search can still find lower ones. A sputtered or ALD film isn't made so, and its structure may differ.", "known_errors": "Such a form is almost never the stable one, and many sites have none. Of about 2,100, 99% lay over the mean of the two neighbouring charges in HSE06, and a neutral H atom by 1.7 to 3.2 eV. In eight small radicals in r²SCAN, each element's largest principal values were on average within 3% of those of PySCF with all electrons. In another, whose spin lies in a p orbital of O, r²SCAN's isotropic part there was 50% too large, and HSE06's 4%. At a Zn with spin in its d shell, the core's term that is left out can exceed the isotropic coupling. In six defects' cells in r²SCAN, four k-points moved the largest isotropic coupling by at most 3%, though in three the gap closed, so a larger cell, which wasn't tried, might not hold the electron so. LAK's and HSE06's values are at r²SCAN's structure, and would differ at their own. No second code has repeated a film.", "lab_check": "Against the largest principal values at ten nuclei, of interstitial Zn in ZnSe, H in CaF₂, muonium in MgO and the radicals ZnH, GaO and InO, HSE06's median miss was 5%, with eight within 30%, which passes our bars of 15% and three quarters. r²SCAN's was 5%, and LAK's 6%. But the only Ga and In among them, in GaO and InO, were 46 and 68% too small in HSE06, 30 and 44% in r²SCAN, and 10 and 12% in LAK. We found no measured coupling of a vacancy, or in a film.", "series": "Hyperfine couplings: pairs of H in oxygen vacancies in amorphous Ga–Zn oxide (Ga:Zn = 1:5)", "cell": {"name": "cell 1, site 86", "atoms_with_no_defect": "Ga12 Zn60 O78", "side_Å": 12.43, "film's_density_g/cm³": 5.27}, "charge": "+1", "hydrogen_is": "two H on metals", "metals_about_the_vacant_site_in_the_perfect_film": "Ga2Zn", "electrons": "one fewer than O²⁻, OH⁻, H⁻ and H₂ need, as with a neutral H atom or a hole on O", "energy_over_the_mean_of_the_two_neighbouring_charges'_forms_in_HSE06_in_dft,_which_is_positive_if_this_form_is_never_the_stable_one_eV": 1.73, "spin's_spread": {"r²SCAN": 0.046, "LAK": 0.046, "HSE06": 0.036}, "atom_with_the_most_spin_in_its_sphere": {"r²SCAN": "H 149", "LAK": "H 149", "HSE06": "H 149"}, "nuclei,_which_are_any_H_and_the_atoms_with_the_most_spin_or_contact_density": [{"nucleus": "¹H of atom 149", "neighbours_(and_how_many_O_each_metal_has)": "Zn at 1.72 Å (3 O); nearest O at 2.41 and 2.43 Å", "spin_in_s,_p_and_d": {"r²SCAN": "0.215 0.000 0.000", "LAK": "0.213 0.000 0.000", "HSE06": "0.249 0.000 0.000"}, "isotropic_coupling_MHz": {"HSE06": 945}, "principal_values_MHz": {"HSE06": [944, 944, 947]}}, {"nucleus": "¹H of atom 150", "neighbours_(and_how_many_O_each_metal_has)": "Ga at 1.59 Å (3 O), Zn at 1.82 Å (3 O); nearest O at 2.62 and 2.88 Å", "spin_in_s,_p_and_d": {"r²SCAN": "0.012 0.000 0.000", "LAK": "0.011 0.000 0.000", "HSE06": "0.013 0.000 0.000"}, "isotropic_coupling_MHz": {"HSE06": 48.5}, "principal_values_MHz": {"HSE06": [45.4, 47.1, 53.1]}}, {"nucleus": "¹⁷O of atom 143", "neighbours_(and_how_many_O_each_metal_has)": "Zn at 1.98 Å (3 O), Zn at 1.99 Å (4 O), Zn at 2.01 Å (4 O), Zn at 2.07 Å (4 O)", "from_the_defect_Å": 2.41, "in_the_perfect_film": "Zn at 1.95 Å (4 O), Zn at 1.97 Å (4 O), Zn at 1.99 Å (4 O), Zn at 2.04 Å (4 O)", "moved_from_there_Å": 0.13, "spin_in_s,_p_and_d": {"r²SCAN": "0.004 0.116 0.000", "LAK": "0.005 0.123 0.000", "HSE06": "0.005 0.120 0.000"}, "isotropic_coupling_MHz": {"HSE06": -34.3}, "principal_values_MHz": {"HSE06": [-11.2, -11.6, -80.2]}}, {"nucleus": "¹⁷O of atom 127", "neighbours_(and_how_many_O_each_metal_has)": "Zn at 1.94 Å (3 O), Zn at 1.98 Å (4 O), Zn at 2.01 Å (4 O), Zn at 2.04 Å (4 O)", "from_the_defect_Å": 2.43, "in_the_perfect_film": "Zn at 1.94 Å (4 O), Zn at 1.99 Å (4 O), Zn at 2.00 Å (4 O), Zn at 2.06 Å (4 O)", "moved_from_there_Å": 0.2, "spin_in_s,_p_and_d": {"r²SCAN": "0.005 0.110 0.000", "LAK": "0.005 0.116 0.000", "HSE06": "0.006 0.107 0.000"}, "isotropic_coupling_MHz": {"HSE06": -41.0}, "principal_values_MHz": {"HSE06": [-20.3, -20.4, -82.2]}}, {"nucleus": "⁶⁷Zn of atom 54", "neighbours": "O at 1.94, 1.96 and 1.98 Å; H at 1.72 and 1.82 Å; nearest metal Ga at 3.05 Å", "from_the_defect_Å": 1.72, "in_the_perfect_film": "O at 1.94, 1.95, 1.96 and 2.02 Å; nearest metal Zn at 3.02 Å", "moved_from_there_Å": 0.38, "spin_in_s,_p_and_d": {"r²SCAN": "-0.015 -0.005 0.094", "LAK": "-0.016 -0.008 0.101", "HSE06": "-0.015 -0.003 0.084"}, "isotropic_coupling_MHz": {"HSE06": -69.3}, "principal_values_MHz": {"HSE06": [-50.7, -70.1, -87.2]}}, {"nucleus": "⁶⁷Zn of atom 58", "neighbours": "O at 1.86, 1.99, 2.05 and 2.11 Å; nearest metal Zn at 2.82 Å", "from_the_defect_Å": 3.46, "in_the_perfect_film": "O at 1.85, 1.99, 2.02 and 2.03 Å; nearest metal Zn at 2.77 Å", "moved_from_there_Å": 0.23, "spin_in_s,_p_and_d": {"r²SCAN": "0.000 0.001 0.007", "LAK": "0.000 0.000 0.007", "HSE06": "0.000 0.001 0.004"}, "isotropic_coupling_MHz": {"HSE06": -0.2}, "principal_values_MHz": {"HSE06": [-0.8, -1.0, 1.4]}}, {"nucleus": "⁶⁹Ga of atom 4", "neighbours": "O at 1.80, 1.84, 1.87 and 1.90 Å; nearest metal Zn at 2.69 Å", "from_the_defect_Å": 2.67, "in_the_perfect_film": "O at 1.78, 1.81, 1.84 and 1.96 Å; nearest metal Zn at 2.68 Å", "moved_from_there_Å": 0.1, "spin_in_s,_p_and_d": {"r²SCAN": "-0.002 -0.002 0.001", "LAK": "-0.002 -0.003 0.001", "HSE06": "-0.002 -0.003 0.001"}, "isotropic_coupling_MHz": {"HSE06": -34.4}, "principal_values_MHz": {"HSE06": [-34.0, -34.3, -34.8]}}, {"nucleus": "⁶⁷Zn of atom 35", "neighbours": "O at 1.91, 1.94, 1.96 and 2.04 Å; nearest metal Zn at 3.13 Å", "from_the_defect_Å": 2.82, "in_the_perfect_film": "O at 1.95, 1.97, 1.99 and 2.06 Å; nearest metal Zn at 3.12 Å", "moved_from_there_Å": 0.18, "spin_in_s,_p_and_d": {"r²SCAN": "-0.001 -0.001 0.001", "LAK": "-0.001 -0.001 0.001", "HSE06": "-0.001 -0.001 0.000"}, "isotropic_coupling_MHz": {"HSE06": -5.1}, "principal_values_MHz": {"HSE06": [-5.0, -5.0, -5.2]}}, {"nucleus": "⁶⁷Zn of atom 70", "neighbours": "O at 1.97, 1.98, 2.01 and 2.02 Å; nearest metal Zn at 3.03 Å", "from_the_defect_Å": 2.3, "in_the_perfect_film": "O at 1.90, 1.95, 1.97 and 2.06 Å; nearest metal Zn at 2.93 Å", "moved_from_there_Å": 0.32, "spin_in_s,_p_and_d": {"r²SCAN": "-0.004 -0.004 0.010", "LAK": "-0.004 -0.004 0.009", "HSE06": "-0.004 -0.004 0.008"}, "isotropic_coupling_MHz": {"HSE06": -15.8}, "principal_values_MHz": {"HSE06": [-13.8, -16.4, -17.2]}}], "ESR_pattern's_standard_deviation_mT": {"whole": {"r²SCAN": 14.9, "LAK": 14.6, "HSE06": 17.0}, "without_the_nucleus_that_adds_most": {"r²SCAN": 1.6, "LAK": 1.7, "HSE06": 1.8}}, "run_times": ["r²SCAN single point with spin, and hyperfine couplings, in VASP (151 atoms): 1,025 s on 16 vCPUs (AMD EPYC).", "LAK single point with spin, and hyperfine couplings, in VASP (151 atoms): 1,416 s on 16 vCPUs (Intel Xeon).", "HSE06 single point with spin, and hyperfine couplings, in VASP (151 atoms): 3,136 s on 32 vCPUs (AMD EPYC)."]}